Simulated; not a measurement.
{"formula": "C28H22N4O2", "space_group": "P-1", "property": "Bader charges", "method": {"name": "r²SCAN+rVV10, with Bader's analysis of the density", "program": "our DFT code", "known_error": "In our tests on over 100 crystals, our DFT code's and VASP's mean charges of an element differed by 0.01 e in the median, and by about 0.3 e at most, in perchlorates, where our DFT code's match a calculation with all the electrons."}, "notes": ["Sites are numbered by element in the order of the structure's list, and are given only where an element's atoms differ by 0.05 e or more.", "A Bader charge is not an oxidation state: in a salt it's usually smaller, and in an alloy it also counts how the atoms share the space.", "Our own script averages the atoms' charges, and gives any maximum of the density on a bond between two like atoms of a non-metal or metalloid to those atoms.", "The remaining notes are on the crystal's structure and ground state.", "In a crystal of molecules, the gap in r²SCAN+rVV10 was typically 35 to 45% narrower than by G₀W₀ in our tests."], "structure": {"cell": {"a": 5.413, "b": 7.608, "c": 12.926, "alpha": 93.57, "beta": 94.08, "gamma": 89.73}, "sites": [["C", "2i", -0.0006, 0.2455, 0.041], ["C", "2i", 0.0231, 0.1248, 0.3612], ["C", "2i", 0.0271, 0.1801, 0.2524], ["C", "2i", 0.1759, 0.8783, 0.8138], ["C", "2i", 0.1896, 0.8461, 0.9183], ["C", "2i", 0.2021, 0.3035, 0.1061], ["C", "2i", 0.2176, 0.2714, 0.2111], ["C", "2i", 0.2457, 0.4224, 0.6805], ["C", "2i", 0.2584, 0.3845, 0.7845], ["C", "2i", 0.3586, 0.7716, 0.2373], ["C", "2i", 0.3695, 0.7323, 0.3411], ["C", "2i", 0.4334, 0.3661, 0.6179], ["C", "2i", 0.428, 0.4226, 0.51], ["C", "2i", 0.4566, 0.2883, 0.8257], ["H", "2i", 0.0111, 0.7297, 0.0409], ["H", "2i", 0.0907, 0.4973, 0.6484], ["H", "2i", 0.1137, 0.4326, 0.8327], ["H", "2i", 0.1603, 0.1479, 0.5121], ["H", "2i", 0.2042, 0.8479, 0.206], ["H", "2i", 0.2227, 0.7758, 0.3895], ["H", "2i", 0.3203, 0.9509, 0.7815], ["H", "2i", 0.3474, 0.8939, 0.9683], ["H", "2i", 0.3508, 0.3753, 0.0758], ["H", "2i", 0.3768, 0.3178, 0.2601], ["H", "2i", 0.4664, 0.2593, 0.907], ["O", "2i", 0.1111, -0.0016, 0.6201], ["N", "2i", 0.1651, 0.2058, 0.4422], ["N", "2i", 0.3002, 0.3501, 0.4302]], "relaxed_in": "r²SCAN+rVV10", "starting_structure": "a measured one from the Crystallography Open Database"}, "values": {"mean_charges_e": {"C": 0.12, "H": 0.1, "O": -1.23, "N": -0.81}, "charges_of_unlike_sites_e": {"C1": -0.05, "C2": 1.47, "C3": -0.04, "C4": -0.03, "C5": -0.03, "C6": -0.04, "C7": -0.02, "C8": -0.03, "C9": -0.03, "C10": -0.04, "C11": -0.02, "C12": -0.02, "C13": 0.67, "C14": -0.04, "H1": 0.05, "H2": 0.07, "H3": 0.05, "H4": 0.51, "H5": 0.05, "H6": 0.07, "H7": 0.1, "H8": 0.03, "H9": 0.05, "H10": 0.11, "H11": 0.03, "N1": -0.86, "N2": -0.76}, "mean_basin_volumes_Å3": {"C": 10.5, "H": 6.1, "O": 17.4, "N": 13.7}}, "ground_state": {"method": "r²SCAN+rVV10", "program": "our DFT code", "energy_above_hull_meV_per_atom": 229, "magnetic_order": "none"}, "notes_on_the_results": {"notes": ["The basins leave out 2% of the cell, where the density is under 0.001 electrons per bohr³."]}, "run_times": {"this_property": ["Our DFT code, r²SCAN+rVV10 single point with Bader charges (56 atoms, 80 k-points): 29 s on 16 vCPUs (AMD EPYC)."]}}